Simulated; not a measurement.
{"material": "CoAl(110) on HfN(001) (rock salt structure)", "family": "metal films on conducting carbides and nitrides", "design": {"metal": "CoAl(110)", "substrate": "HfN(001)"}, "interface": "CoAl(110) on HfN(001) (rock salt structure)", "metal_structure": "caesium chloride", "model": "A clean film on a clean face, at 0 K. It is strained to a common cell with at least six of its atoms to a layer, and never to a smaller one or a multiple of that, even where the two lattices match, so it usually meets the face at many different sites. The work of adhesion is the work to part them, or twice the metal's surface energy if that is less. The contact angle follows from it by the Young–Dupré equation.", "method": "r²SCAN+rVV10 with PAW at 450 eV, in the DFT code. The learned potential PET-MAD searched for the face's reconstruction and the film's placing, and DFT relaxed the lowest that it found, with the ceramic's lower half held and the film's outer layers rigid. There is no dipole correction. Each material's crystal and surface energy, and an insulator's band edges, were calculated once beforehand, and aren't among this design's timed runs.", "check_against_measurements": {"summary": "The work of adhesion was compared with published wetting, mostly read at second hand (Samsonov 1980, Xiao 1996, Nicholas 1998, Frage 2002, and others). Nearly all is of liquid drops, whose works were divided by 0.78, the median ratio of the liquids' measured tensions to the calculated surface energies. Only six pairs on these crystals were scored, too few for a verdict. Changes between Ag, Cu, Co and Ni on TiN were 0.89 J/m² off, against 1.68 for predicting none. The one change of substrate was 2.7 J/m² off, against a single doubtful angle for Co on ZrN, so the least change is supported only for a change of metal. On TiN and TiC, Ag, Cu, Co and Sn came out 0.5 to 1.2 J/m² too high. Pairs that reacted in the laboratory or were disputed were left out, though some are allowed here, such as Co on TiC. The angle was not scored, and the height is unchecked. Those six are all on the rock salt structure. Two that were found later, Cu on Mo₂C and Ag on Ti₂SnC, were missed by 0.1 and 0.2 J/m². The second was calculated to wet fully, so its value is just twice silver's surface energy. The other structures are unchecked, as are films of Sb, Bi and compounds.", "properties": {"work of adhesion": {"bar": "missed, with an error in a change of 1.30 J/m² where at most 0.45 was allowed, on 4 independent changes where 8 were needed", "least_change_taken_as_resolved": "1.5 J/m²"}}}, "warnings": ["The film is perfectly ordered, and none of its elements is let gather at a face. Its contact angle is only formal."], "work_of_adhesion_J_per_m2": 3.21, "work_to_part_J_per_m2": 3.21, "work_to_part_before_sides_relax_J_per_m2": 5.22, "work_to_part_by_PET_MAD_J_per_m2": 2.18, "given_back_as_sides_relax_J_per_m2": {"film": 1.06, "ceramic": 0.94}, "contact_angle_degrees": 78, "metal_surface_energy_J_per_m2": 2.67, "ceramic_surface_energy_mean_of_both_faces_J_per_m2": 2.04, "first_layer_above_highest_ceramic_atom_angstrom": 2.22, "first_layer_to_nearest_ceramic_atom": {"Al–N": {"least_angstrom": 2.67, "mean_angstrom": 3.11, "film_atoms": 8, "film_atoms_near_the_least": 4, "near_means_within_angstrom": 0.35}, "Al–Hf": {"least_angstrom": 2.74, "mean_angstrom": 2.9, "film_atoms": 8, "film_atoms_near_the_least": 8, "near_means_within_angstrom": 0.35}, "Co–N": {"least_angstrom": 1.96, "mean_angstrom": 2.82, "film_atoms": 8, "film_atoms_near_the_least": 3, "near_means_within_angstrom": 0.35}, "Co–Hf": {"least_angstrom": 2.43, "mean_angstrom": 2.63, "film_atoms": 8, "film_atoms_near_the_least": 7, "near_means_within_angstrom": 0.35}}, "in_the_top_angstrom_of_a_cell_of_the_bare_face": "1 N and 1 Hf", "area_angstrom2": 91.7, "film_principal_strains": [0.0408, -0.0188], "angle_as_laid_between_film_shortest_in_plane_bond_and_face_shortest_repeat_degrees": 24.4, "k_mesh": [4, 2, 1], "crystals": ["CoAl is indexed in Pm-3m, with a = 2.818 Å, as DFT relaxed it. It started from the Materials Project's entry mp-284, which PET-MAD relaxed first."], "structure_relaxed_by_PET_MAD": {"cell_angstrom": [[3.193, 6.385, 0.0], [-12.77, 3.193, 0.0], [0.0, 0.0, 26.566]], "elements": ["N", "N", "N", "N", "N", "N", "N", "N", "N", "Hf", "Hf", "Hf", "Hf", "Hf", "Hf", "Hf", "Hf", "Hf", "N", "N", "N", "N", "N", "N", "N", "N", "N", "Hf", "Hf", "Hf", "Hf", "Hf", "Hf", "Hf", "Hf", "Hf", "N", "N", "N", "N", "N", "N", "N", "N", "N", "Hf", "Hf", "Hf", "Hf", "Hf", "Hf", "Hf", "Hf", "Hf", "N", "N", "N", "N", "N", "N", "N", "N", "N", "Hf", "Hf", "Hf", "Hf", "Hf", "Hf", "Hf", "Hf", "Hf", "Al", "Al", "Al", "Al", "Al", "Al", "Al", "Al", "Co", "Co", "Co", "Co", "Co", "Co", "Co", "Co", "Al", "Al", "Al", "Al", "Al", "Al", "Al", "Al", "Co", "Co", "Co", "Co", "Co", "Co", "Co", "Co", "Al", "Al", "Al", "Al", "Al", "Al", "Al", "Al", "Co", "Co", "Co", "Co", "Co", "Co", "Co", "Co", "Al", "Al", "Al", "Al", "Al", "Al", "Al", "Al", "Co", "Co", "Co", "Co", "Co", "Co", "Co", "Co"], "positions_angstrom": [[-7.982, 4.788, 5.5], [-7.982, 7.981, 5.5], [-4.789, 4.788, 5.5], [-4.789, 7.981, 5.5], [-1.596, 4.788, 5.5], [-4.789, 1.596, 5.5], [-11.174, 4.788, 5.5], [1.596, 4.788, 5.5], [-1.596, 1.596, 5.5], [-9.578, 3.192, 5.663], [-9.578, 6.385, 5.663], [-6.385, 3.192, 5.663], [-6.385, 6.385, 5.663], [-3.192, 3.192, 5.663], [-3.192, 6.385, 5.663], [-9.578, 9.578, 5.663], [0.0, 3.192, 5.663], [0.0, 6.385, 5.663], [-9.578, 3.193, 7.816], [-9.578, 6.385, 7.816], [-6.385, 3.193, 7.816], [-6.385, 6.385, 7.816], [-3.193, 3.193, 7.816], [-3.193, 6.385, 7.816], [0.0, 0.0, 7.816], [0.0, 3.193, 7.816], [0.0, 6.385, 7.816], [-7.982, 4.789, 7.816], [-7.982, 7.982, 7.816], [-4.789, 4.789, 7.816], [-4.789, 7.982, 7.816], [-1.596, 4.789, 7.816], [-4.789, 1.596, 7.816], [-11.174, 4.789, 7.816], [1.596, 4.789, 7.816], [-1.596, 1.596, 7.816], [-7.979, 4.782, 10.179], [-7.984, 7.969, 10.167], [-4.788, 4.791, 10.16], [-4.779, 7.976, 10.168], [-1.597, 4.802, 10.18], [-4.796, 1.606, 10.169], [-11.173, 4.791, 10.191], [1.6, 4.793, 10.19], [-1.591, 1.614, 10.166], [-9.563, 3.181, 10.061], [-9.581, 6.379, 10.076], [-6.38, 3.182, 10.115], [-6.364, 6.361, 10.086], [-3.216, 3.22, 10.085], [-3.202, 6.399, 10.115], [-0.001, 0.003, 10.068], [0.001, 3.204, 10.076], [-0.018, 6.4, 10.06], [-9.574, 3.164, 12.202], [-9.581, 6.384, 12.302], [-6.383, 3.18, 12.327], [-6.376, 6.354, 12.237], [-3.203, 3.229, 12.236], [-3.197, 6.403, 12.325], [3.195, 6.391, 12.262], [0.008, 3.202, 12.301], [0.001, 6.419, 12.204], [-8.002, 4.766, 12.537], [-7.966, 7.95, 12.431], [-4.787, 4.788, 12.744], [-4.843, 7.989, 12.677], [-1.576, 4.823, 12.536], [-4.737, 1.591, 12.674], [-11.149, 4.755, 12.5], [1.573, 4.832, 12.494], [-1.611, 1.638, 12.427], [-3.355, 9.44, 14.91], [-6.973, 5.894, 15.052], [-11.03, 4.966, 15.226], [-7.387, 8.65, 15.137], [-11.324, 7.836, 15.223], [-15.375, 6.911, 15.059], [-11.769, 10.542, 15.138], [-3.034, 6.552, 14.918], [-4.791, 4.804, 15.202], [-5.179, 7.646, 15.149], [-9.366, 6.614, 14.296], [-5.555, 10.462, 15.05], [-9.579, 9.579, 14.242], [-13.604, 8.727, 15.049], [-12.982, 6.181, 14.293], [-13.981, 11.543, 15.146], [-4.606, 3.386, 17.109], [-4.979, 6.224, 17.109], [-8.959, 5.469, 17.01], [-5.364, 9.048, 17.076], [-9.36, 8.217, 17.021], [-13.396, 7.336, 17.012], [-9.802, 10.975, 17.028], [-13.798, 10.142, 17.075], [-6.788, 4.429, 17.082], [-7.17, 7.24, 17.128], [-11.179, 6.4, 17.129], [-7.586, 10.007, 17.139], [-11.578, 9.179, 17.137], [-15.567, 8.374, 17.083], [-11.993, 11.948, 17.128], [-3.196, 7.998, 17.073], [-3.396, 9.394, 19.073], [-6.988, 5.803, 19.073], [-10.979, 5.005, 19.073], [-7.387, 8.596, 19.073], [-11.378, 7.798, 19.073], [-15.369, 7.0, 19.073], [-11.777, 10.592, 19.073], [-2.997, 6.601, 19.073], [-4.793, 4.805, 19.073], [-5.192, 7.599, 19.073], [-9.183, 6.8, 19.073], [-5.591, 10.392, 19.073], [-9.582, 9.594, 19.073], [-13.573, 8.796, 19.073], [-13.174, 6.002, 19.073], [-13.972, 11.59, 19.073], [-4.594, 3.408, 21.066], [-4.993, 6.202, 21.066], [-8.983, 5.404, 21.066], [-5.392, 8.995, 21.066], [-9.382, 8.197, 21.066], [-13.373, 7.399, 21.066], [-9.782, 10.991, 21.066], [-13.772, 10.193, 21.066], [-6.788, 4.406, 21.066], [-7.188, 7.2, 21.066], [-11.178, 6.401, 21.066], [-7.587, 9.993, 21.066], [-11.577, 9.195, 21.066], [-15.568, 8.397, 21.066], [-11.976, 11.988, 21.066], [-3.197, 7.998, 21.066]]}, "structure_relaxed_by_DFT": {"cell_angstrom": [[3.193, 6.385, 0.0], [-12.77, 3.193, 0.0], [0.0, 0.0, 26.566]], "elements": ["N", "N", "N", "N", "N", "N", "N", "N", "N", "Hf", "Hf", "Hf", "Hf", "Hf", "Hf", "Hf", "Hf", "Hf", "N", "N", "N", "N", "N", "N", "N", "N", "N", "Hf", "Hf", "Hf", "Hf", "Hf", "Hf", "Hf", "Hf", "Hf", "N", "N", "N", "N", "N", "N", "N", "N", "N", "Hf", "Hf", "Hf", "Hf", "Hf", "Hf", "Hf", "Hf", "Hf", "N", "N", "N", "N", "N", "N", "N", "N", "N", "Hf", "Hf", "Hf", "Hf", "Hf", "Hf", "Hf", "Hf", "Hf", "Al", "Al", "Al", "Al", "Al", "Al", "Al", "Al", "Co", "Co", "Co", "Co", "Co", "Co", "Co", "Co", "Al", "Al", "Al", "Al", "Al", "Al", "Al", "Al", "Co", "Co", "Co", "Co", "Co", "Co", "Co", "Co", "Al", "Al", "Al", "Al", "Al", "Al", "Al", "Al", "Co", "Co", "Co", "Co", "Co", "Co", "Co", "Co", "Al", "Al", "Al", "Al", "Al", "Al", "Al", "Al", "Co", "Co", "Co", "Co", "Co", "Co", "Co", "Co"], "positions_angstrom": [[-7.982, 4.788, 5.5], [-7.982, 7.981, 5.5], [-4.789, 4.788, 5.5], [-4.789, 7.981, 5.5], [-1.596, 4.788, 5.5], [-4.789, 1.596, 5.5], [-11.174, 4.788, 5.5], [1.596, 4.788, 5.5], [-1.596, 1.596, 5.5], [-9.578, 3.192, 5.663], [-9.578, 6.385, 5.663], [-6.385, 3.192, 5.663], [-6.385, 6.385, 5.663], [-3.192, 3.192, 5.663], [-3.192, 6.385, 5.663], [-9.578, 9.578, 5.663], [0.0, 3.192, 5.663], [0.0, 6.385, 5.663], [-9.578, 3.193, 7.816], [-9.578, 6.385, 7.816], [-6.385, 3.193, 7.816], [-6.385, 6.385, 7.816], [-3.193, 3.193, 7.816], [-3.193, 6.385, 7.816], [0.0, 0.0, 7.816], [0.0, 3.193, 7.816], [0.0, 6.385, 7.816], [-7.982, 4.789, 7.816], [-7.982, 7.982, 7.816], [-4.789, 4.789, 7.816], [-4.789, 7.982, 7.816], [-1.596, 4.789, 7.816], [-4.789, 1.596, 7.816], [-11.174, 4.789, 7.816], [1.596, 4.789, 7.816], [-1.596, 1.596, 7.816], [-7.981, 4.774, 10.159], [-7.983, 7.968, 10.155], [-4.79, 4.79, 10.145], [-4.785, 7.971, 10.147], [-1.598, 4.806, 10.159], [-4.794, 1.608, 10.147], [-11.175, 4.789, 10.159], [1.596, 4.791, 10.159], [-1.596, 1.612, 10.155], [-9.555, 3.172, 10.055], [-9.569, 6.368, 10.081], [-6.379, 3.18, 10.103], [-6.365, 6.359, 10.078], [-3.214, 3.221, 10.077], [-3.2, 6.4, 10.103], [-0.0, 0.001, 10.081], [-0.009, 3.211, 10.081], [-0.023, 6.408, 10.055], [-9.582, 3.16, 12.174], [-9.586, 6.385, 12.27], [-6.387, 3.171, 12.281], [-6.392, 6.343, 12.211], [-3.187, 3.238, 12.21], [-3.193, 6.41, 12.28], [3.192, 6.387, 12.24], [0.006, 3.196, 12.269], [0.003, 6.42, 12.174], [-8.002, 4.738, 12.552], [-7.96, 7.941, 12.441], [-4.79, 4.79, 12.704], [-4.838, 7.977, 12.672], [-1.578, 4.843, 12.551], [-4.741, 1.604, 12.672], [-11.145, 4.756, 12.455], [1.567, 4.825, 12.453], [-1.619, 1.64, 12.44], [-3.354, 9.43, 14.947], [-6.993, 5.898, 15.061], [-11.04, 4.92, 15.191], [-7.389, 8.634, 15.128], [-11.312, 7.866, 15.191], [-15.358, 6.89, 15.062], [-11.769, 10.539, 15.129], [-3.035, 6.548, 14.948], [-4.791, 4.797, 15.136], [-5.183, 7.645, 15.111], [-9.45, 6.543, 14.241], [-5.543, 10.42, 15.022], [-9.58, 9.582, 14.196], [-13.616, 8.753, 15.022], [-12.9, 6.241, 14.24], [-13.976, 11.526, 15.11], [-4.601, 3.382, 17.066], [-4.98, 6.213, 17.066], [-8.96, 5.454, 16.977], [-5.366, 9.034, 17.054], [-9.356, 8.203, 17.009], [-13.392, 7.335, 16.978], [-9.803, 10.971, 17.01], [-13.793, 10.14, 17.055], [-6.786, 4.422, 17.058], [-7.164, 7.234, 17.108], [-11.176, 6.394, 17.069], [-7.581, 10.0, 17.11], [-11.579, 9.174, 17.109], [-15.566, 8.366, 17.058], [-11.996, 11.94, 17.108], [-3.195, 7.99, 17.048], [-3.394, 9.388, 19.041], [-6.986, 5.796, 19.041], [-10.977, 4.998, 19.041], [-7.385, 8.59, 19.041], [-11.376, 7.791, 19.041], [-15.366, 6.993, 19.041], [-11.775, 10.585, 19.041], [-2.995, 6.594, 19.041], [-4.791, 4.798, 19.041], [-5.19, 7.592, 19.041], [-9.181, 6.794, 19.041], [-5.589, 10.385, 19.041], [-9.58, 9.587, 19.041], [-13.57, 8.789, 19.041], [-13.172, 5.996, 19.041], [-13.97, 11.583, 19.041], [-4.591, 3.402, 21.034], [-4.99, 6.195, 21.034], [-8.981, 5.397, 21.034], [-5.389, 8.989, 21.034], [-9.38, 8.19, 21.034], [-13.371, 7.392, 21.034], [-9.779, 10.984, 21.034], [-13.77, 10.186, 21.034], [-6.786, 4.399, 21.034], [-7.185, 7.193, 21.034], [-11.176, 6.395, 21.034], [-7.584, 9.986, 21.034], [-11.575, 9.188, 21.034], [-15.566, 8.39, 21.034], [-11.974, 11.982, 21.034], [-3.194, 7.991, 21.034]]}, "notes_on_the_results": {"warnings": ["The ceramic's top, from which the height is taken, is at its highest Hf, and 0.32 Å above the bare face's. Of the atoms in its outer 1 Å, 9 of 9 Hf have risen by 0.20 to 0.46 Å and 9 of 9 N have sunk by 0.10 to 0.21 Å."]}, "run_times": ["search of a film's placings with PET-MAD (136 atoms): 63 s on 16 vCPUs (Intel Xeon).", "r²SCAN+rVV10 relaxation of a slab, 5 runs (64 to 136 atoms): 43 to 1,093 s each on 16 vCPUs (AMD EPYC, Intel Xeon)."]}